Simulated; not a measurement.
{"formula": "Ba3U2SnS9", "space_group": "P-3m1", "property": "electric field gradients and quadrupole couplings", "method": {"name": "r²SCAN+rVV10", "program": "dft", "known_error": "In our tests on 74 crystals, none a known magnet or with a U, 83 quadrupole couplings lay typically 10% from the measured ones, but small ones can be far off, and in four salts with nearly degenerate d orbitals Fe's Mössbauer splittings were mostly 1.6 to 3 times too large."}, "notes": ["The gradients are for atoms at rest. Vzz is the tensor's principal value of largest size. A coupling is the size of eQVzz/h, for the isotope's tabulated quadrupole moment Q (Stone, IAEA, INDC(NDS)-0833, 2021). A site's number counts its element's sites in the structure's order.", "Spin–orbit coupling is left out, which can move the gradients at and beside U and Sn. In our tests it moved some heavy elements' by next to nothing, and Bi's in Bi₂Se₃ by over half.", "The gradients are those of the magnetic state, whose order, uneven filling of the orbitals or slight distortion can give a site a gradient or an asymmetry that the structure's symmetry forbids. Where it makes a site's atoms differ, the largest is given. An NQR line leaves out the hyperfine field of that order, which would split it.", "The remaining notes are on the crystal's structure and ground state.", "A partly filled 5f shell has several states in r²SCAN, and a calculation can end in one that is up to 0.1 eV per atom above the lowest, with another gap and another ranking of the magnetic orders.", "The ground state's moments on uranium are the spins alone, without the orbital moments that spin–orbit coupling brings. The real moments on uranium, and their order, may be quite different, or they may vanish.", "r²SCAN puts the filled 5f levels of uranium too high and the empty ones too low, so the real gap may be much wider than r²SCAN's.", "With spin–orbit coupling a gap in r²SCAN+rVV10 is usually too narrow, so it needn't be nearer the real one than the gap without.", "r²SCAN+rVV10 can choose the wrong magnetic order, or give one to a crystal that really has none."], "values": {"sites": {"Ba1": {"Vzz_1e21_V_per_m2": -0.14, "asymmetry": 0.0, "isotope": "137Ba", "quadrupole_coupling_size_MHz": 0.797, "highest_NQR_line_MHz": 0.398}, "Ba2": {"Vzz_1e21_V_per_m2": 0.051, "asymmetry": 0.0, "isotope": "137Ba", "quadrupole_coupling_size_MHz": 0.293, "highest_NQR_line_MHz": 0.147}, "U": {"Vzz_1e21_V_per_m2": null}, "Sn": {"Vzz_1e21_V_per_m2": -1.51, "asymmetry": 0.0}, "S1": {"Vzz_1e21_V_per_m2": -1.5, "asymmetry": 0.16, "Vzz_axis": "towards a neighbouring U", "isotope": "33S", "quadrupole_coupling_size_MHz": 2.52, "highest_NQR_line_MHz": 1.27}, "S2": {"Vzz_1e21_V_per_m2": 3.71, "asymmetry": 0.04, "Vzz_axis": "along its bonds to Sn and U", "isotope": "33S", "quadrupole_coupling_size_MHz": 6.22, "highest_NQR_line_MHz": 3.11}}}, "structure": {"cell": {"a": 7.304, "c": 8.958}, "sites": [["Ba", "1a", 0, 0, 0], ["Ba", "2d", "1/3", "2/3", 0.3416], ["U", "2d", "1/3", "2/3", 0.8272], ["Sn", "1b", 0, 0, 0.5], ["S", "3e", 0.5, 0, 0], ["S", "6i", 0.1664, 0.8336, 0.6663]], "relaxed_in": "r²SCAN+rVV10", "starting_structure": "a calculated one from the Alexandria database"}, "ground_state": {"method": "r²SCAN+rVV10", "program": "dft", "energy_above_hull_meV_per_atom": 91, "magnetic_order": "antiferromagnetic"}, "notes_on_the_results": {"notes": ["In 10²¹ V/m², Vzz comes out as −0.42 (asymmetry 0.00) at U. That isn't given as a value, since the f shell may be partly filled, and this calculation can't be relied on for which of its orbitals are filled.", "By Löwdin's projections, S1's p orbital along the axis of Vzz holds 1.45 electrons, and the two across it 1.57 each on average; S2's p orbital along the axis of Vzz holds 1.40 electrons, and the two across it 1.62 each on average. These counts move charge from anions to cations, so they compare only between sites with like neighbours, and to about 0.03 electron. In our tests such counts followed large changes of a gradient, but not always those of about 10%.", "The remaining notes are on the crystal's structure and ground state.", "Against the structure on which the magnetic orders were first compared, the lowest one's relaxation shifts atoms by up to 0.13 Å."]}, "run_times": {"this_property": ["r²SCAN+rVV10 single point with electric field gradients (15 atoms, 5×5×5 k-mesh, spin-polarised): 96 s on 16 vCPUs (Intel Xeon).", "r²SCAN+rVV10 single point (15 atoms, 5×5×5 k-mesh, spin-polarised): 91 s on 16 vCPUs (Intel Xeon).", "Together these used 50 vCPU-minutes."]}}